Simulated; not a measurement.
{"material": "amorphous Sn₀.₆Ta₀.₄O₂.₂ on GaN", "family": "amorphous insulators on GaN and silicon carbide", "design": {"channel": "GaN", "host": "Sn", "guest": "Ta", "share": 0.4, "nitrogen": 0}, "what": "one periodic stack of amorphous Sn₀.₆Ta₀.₄O₂.₂ and GaN(0001), with two interfaces", "formula": "Ga120Sn21Ta14H18N120O86", "method": "Quenched from the melt with the learned potential PET-MAD, and partly relaxed in r²SCAN with the channel's inner planes held. The barriers use this stack's line-up, HSE06 edges for the channel, and dielectric-dependent PBE0 edges for the vibrating glass. The channel is two mirrored halves, whose backs are capped with hydrogen and face each other across a gap.", "check_against_measurements": {"summary": "Barriers for holes were compared with 18 photoemission values from three groups, mostly of simple oxides on GaN. A change of insulator within one group's values was 0.63 eV off, against 1.03 eV for predicting no change, but among the metal oxides alone it was hardly better than predicting no change. Barriers for electrons failed the same check (1.6 eV off, no better than no change), and oxynitrides, the interface's own dipole and the other properties are unchecked.", "properties": {"barrier for holes": {"bar": "missed, with an error in a change of 0.63 eV, where 0.5 was allowed and predicting no change gives 1.03", "least_change_taken_as_resolved": "0.65 eV"}}, "failed": {"barrier for electrons": "an error in a change of 1.63 eV, against a bar of 0.50 and 1.60 for predicting no change"}}, "known_limit": "Against 12 measured cases on GaN and SiC, ten of this method's conduction edges were within about 0.8 eV, as often high as low. MgO's was about 3 eV too low, and that of an oxide of Al and Ti 1.5 eV too high. So a change in the barrier for electrons between insulators was no better than predicting none.", "caveats": ["By our own rule, a cell is partly crystallised if its cations' strongest Bragg peak is over half a perfect crystal's. Glassy ones have 0.15 to 0.4 of it, and some lie between.", "The hybrid's gaps of these glasses can miss those of real films by about 2 eV either way. Silica's is 9.9 eV against a measured 8.9 (Afanas'ev and Stesmans, 2000), and MgO's barriers on GaN are 2.3 eV for holes and 0.1 for electrons, against a measured 1.2 and 2.8 (Supardan and colleagues, 2019)."], "quench_ps": 13.8, "partly_crystallised": false, "strongest_bragg_peak_of_the_cations": 0.381, "barriers_ev": {"electrons": 0.292, "holes": 0.987}, "r2scan_gap_at_one_k_point_ev": 2.039, "largest_force_left_ev_angstrom": 0.087, "structure_from_learned_potential": {"lattice_angstrom": [[9.567, 5.524, 0.0], [-9.567, 5.524, 0.0], [0.0, 0.0, 46.603]], "sites_fractional": [["Ga", 0.0028, 0.5041, 0.6006], ["Ga", 0.1679, 0.8346, 0.6034], ["Ga", 0.9985, 0.9969, 0.599], ["Ga", 0.1597, 0.3303, 0.6021], ["Ga", 0.3357, 0.6693, 0.6009], ["Ga", 0.3305, 0.1661, 0.602], ["Ga", 0.499, 0.4995, 0.6042], ["Ga", 0.6704, 0.8366, 0.6011], ["Ga", 0.4965, 0.0018, 0.6033], ["Ga", 0.6618, 0.3299, 0.6025], ["Ga", 0.8297, 0.6622, 0.6025], ["Ga", 0.8297, 0.1729, 0.6016], ["N", 0.1698, 0.6707, 0.5878], ["N", 0.3293, 0.9998, 0.5881], ["N", 0.1643, 0.1674, 0.5878], ["N", 0.3308, 0.4973, 0.5896], ["N", 0.5029, 0.8367, 0.5885], ["N", 0.4954, 0.3337, 0.5884], ["N", 0.6649, 0.6653, 0.5883], ["N", 0.8341, 0.0059, 0.5882], ["N", 0.6606, 0.1662, 0.5875], ["N", 0.8316, 0.4975, 0.5888], ["N", 0.9978, 0.8268, 0.5882], ["N", 0.0001, 0.3365, 0.5873], ["Ga", 0.1673, 0.6678, 0.5462], ["Ga", 0.3329, 0.9998, 0.5467], ["Ga", 0.1673, 0.1674, 0.5462], ["Ga", 0.3334, 0.4992, 0.5471], ["Ga", 0.5006, 0.8346, 0.5466], ["Ga", 0.4993, 0.3335, 0.5468], ["Ga", 0.6662, 0.6658, 0.5466], ["Ga", 0.8331, 0.0011, 0.5462], ["Ga", 0.6653, 0.1666, 0.5464], ["Ga", 0.8327, 0.4994, 0.5467], ["Ga", 0.0001, 0.8314, 0.5464], ["Ga", 0.0003, 0.3336, 0.546], ["N", 0.0, 0.5, 0.5326], ["N", 0.1667, 0.8333, 0.5326], ["N", 0.0, 0.0, 0.5326], ["N", 0.1667, 0.3333, 0.5326], ["N", 0.3333, 0.6667, 0.5326], ["N", 0.3333, 0.1667, 0.5326], ["N", 0.5, 0.5, 0.5326], ["N", 0.6667, 0.8333, 0.5326], ["N", 0.5, 0.0, 0.5326], ["N", 0.6667, 0.3333, 0.5326], ["N", 0.8333, 0.6667, 0.5326], ["N", 0.8333, 0.1667, 0.5326], ["Ga", 0.0, 0.5, 0.4906], ["Ga", 0.1667, 0.8333, 0.4906], ["Ga", 0.0, 0.0, 0.4906], ["Ga", 0.1667, 0.3333, 0.4906], ["Ga", 0.3333, 0.6667, 0.4906], ["Ga", 0.3333, 0.1667, 0.4906], ["Ga", 0.5, 0.5, 0.4906], ["Ga", 0.6667, 0.8333, 0.4906], ["Ga", 0.5, 0.0, 0.4906], ["Ga", 0.6667, 0.3333, 0.4906], ["Ga", 0.8333, 0.6667, 0.4906], ["Ga", 0.8333, 0.1667, 0.4906], ["N", 0.1667, 0.6667, 0.4769], ["N", 0.3333, 1.0, 0.4769], ["N", 0.1667, 0.1667, 0.4769], ["N", 0.3333, 0.5, 0.4769], ["N", 0.5, 0.8333, 0.4769], ["N", 0.5, 0.3333, 0.4769], ["N", 0.6667, 0.6667, 0.4769], ["N", 0.8333, 1.0, 0.4769], ["N", 0.6667, 0.1667, 0.4769], ["N", 0.8333, 0.5, 0.4769], ["N", 0.0, 0.8333, 0.4769], ["N", 1.0, 0.3333, 0.4769], ["Ga", 0.1667, 0.6667, 0.4349], ["Ga", 0.3333, 1.0, 0.4349], ["Ga", 0.1667, 0.1667, 0.4349], ["Ga", 0.3333, 0.5, 0.4349], ["Ga", 0.5, 0.8333, 0.4349], ["Ga", 0.5, 0.3333, 0.4349], ["Ga", 0.6667, 0.6667, 0.4349], ["Ga", 0.8333, 1.0, 0.4349], ["Ga", 0.6667, 0.1667, 0.4349], ["Ga", 0.8333, 0.5, 0.4349], ["Ga", 0.0, 0.8333, 0.4349], ["Ga", 1.0, 0.3333, 0.4349], ["N", 0.0, 0.5, 0.4211], ["N", 0.1667, 0.8333, 0.4211], ["N", 0.0, 0.0, 0.4211], ["N", 0.1667, 0.3333, 0.4211], ["N", 0.3333, 0.6667, 0.4211], ["N", 0.3333, 0.1667, 0.4211], ["N", 0.5, 0.5, 0.4211], ["N", 0.6667, 0.8333, 0.4211], ["N", 0.5, 0.0, 0.4211], ["N", 0.6667, 0.3333, 0.4211], ["N", 0.8333, 0.6667, 0.4211], ["N", 0.8333, 0.1667, 0.4211], ["Ga", 0.0, 0.5, 0.3791], ["Ga", 0.1667, 0.8333, 0.3791], ["Ga", 0.0, 0.0, 0.3791], ["Ga", 0.1667, 0.3333, 0.3791], ["Ga", 0.3333, 0.6667, 0.3791], ["Ga", 0.3333, 0.1667, 0.3791], ["Ga", 0.5, 0.5, 0.3791], ["Ga", 0.6667, 0.8333, 0.3791], ["Ga", 0.5, 0.0, 0.3791], ["Ga", 0.6667, 0.3333, 0.3791], ["Ga", 0.8333, 0.6667, 0.3791], ["Ga", 0.8333, 0.1667, 0.3791], ["N", 0.1667, 0.6667, 0.3654], ["N", 0.3333, 1.0, 0.3654], ["N", 0.1667, 0.1667, 0.3654], ["N", 0.3333, 0.5, 0.3654], ["N", 0.5, 0.8333, 0.3654], ["N", 0.5, 0.3333, 0.3654], ["N", 0.6667, 0.6667, 0.3654], ["N", 0.8333, 1.0, 0.3654], ["N", 0.6667, 0.1667, 0.3654], ["N", 0.8333, 0.5, 0.3654], ["N", 0.0, 0.8333, 0.3654], ["N", 1.0, 0.3333, 0.3654], ["H", 0.3333, 1.0, 0.3435], ["H", 0.1667, 0.1667, 0.3435], ["H", 0.3333, 0.5, 0.3435], ["H", 0.5, 0.8333, 0.3435], ["H", 0.6667, 0.6667, 0.3435], ["H", 0.6667, 0.1667, 0.3435], ["H", 0.8333, 0.5, 0.3435], ["H", 0.0, 0.8333, 0.3435], ["H", 1.0, 0.3333, 0.3435], ["Ga", 0.0067, 0.5016, 0.9994], ["Ga", 0.1671, 0.8336, 0.001], ["Ga", 0.0028, 0.0037, 0.0024], ["Ga", 0.1703, 0.333, 0.9992], ["Ga", 0.3326, 0.6675, 0.9983], ["Ga", 0.334, 0.1658, 0.0023], ["Ga", 0.5035, 0.5028, 0.9995], ["Ga", 0.6683, 0.8344, 0.9995], ["Ga", 0.5011, 0.0001, 0.0002], ["Ga", 0.6672, 0.3319, 0.001], ["Ga", 0.8361, 0.6697, 1.0], ["Ga", 0.8369, 0.17, 0.9985], ["N", 0.1695, 0.6686, 0.0142], ["N", 0.3347, 0.9985, 0.0146], ["N", 0.1694, 0.1686, 0.015], ["N", 0.3363, 0.503, 0.0129], ["N", 0.5005, 0.8328, 0.013], ["N", 0.5017, 0.3366, 0.0143], ["N", 0.6688, 0.668, 0.0135], ["N", 0.8333, 0.0019, 0.0133], ["N", 0.6687, 0.1654, 0.014], ["N", 0.837, 0.5012, 0.0122], ["N", 0.0002, 0.8342, 0.0149], ["N", 0.0043, 0.3346, 0.0134], ["Ga", 0.1675, 0.6668, 0.0556], ["Ga", 0.3336, 0.9993, 0.056], ["Ga", 0.1671, 0.1675, 0.0563], ["Ga", 0.3337, 0.5007, 0.055], ["Ga", 0.4996, 0.8329, 0.0551], ["Ga", 0.5004, 0.3344, 0.0559], ["Ga", 0.6668, 0.6668, 0.0555], ["Ga", 0.8328, 0.0005, 0.0554], ["Ga", 0.6672, 0.166, 0.0556], ["Ga", 0.8345, 0.5005, 0.055], ["Ga", 0.0, 0.8332, 0.0561], ["Ga", 0.0006, 0.3333, 0.0551], ["N", 0.0, 0.5, 0.0695], ["N", 0.1667, 0.8333, 0.0695], ["N", 0.0, 0.0, 0.0695], ["N", 0.1667, 0.3333, 0.0695], ["N", 0.3333, 0.6667, 0.0695], ["N", 0.3333, 0.1667, 0.0695], ["N", 0.5, 0.5, 0.0695], ["N", 0.6667, 0.8333, 0.0695], ["N", 0.5, 0.0, 0.0695], ["N", 0.6667, 0.3333, 0.0695], ["N", 0.8333, 0.6667, 0.0695], ["N", 0.8333, 0.1667, 0.0695], ["Ga", 0.0, 0.5, 0.1115], ["Ga", 0.1667, 0.8333, 0.1115], ["Ga", 0.0, 0.0, 0.1115], ["Ga", 0.1667, 0.3333, 0.1115], ["Ga", 0.3333, 0.6667, 0.1115], ["Ga", 0.3333, 0.1667, 0.1115], ["Ga", 0.5, 0.5, 0.1115], ["Ga", 0.6667, 0.8333, 0.1115], ["Ga", 0.5, 0.0, 0.1115], ["Ga", 0.6667, 0.3333, 0.1115], ["Ga", 0.8333, 0.6667, 0.1115], ["Ga", 0.8333, 0.1667, 0.1115], ["N", 0.1667, 0.6667, 0.1252], ["N", 0.3333, 1.0, 0.1252], ["N", 0.1667, 0.1667, 0.1252], ["N", 0.3333, 0.5, 0.1252], ["N", 0.5, 0.8333, 0.1252], ["N", 0.5, 0.3333, 0.1252], ["N", 0.6667, 0.6667, 0.1252], ["N", 0.8333, 1.0, 0.1252], ["N", 0.6667, 0.1667, 0.1252], ["N", 0.8333, 0.5, 0.1252], ["N", 0.0, 0.8333, 0.1252], ["N", 1.0, 0.3333, 0.1252], ["Ga", 0.1667, 0.6667, 0.1672], ["Ga", 0.3333, 1.0, 0.1672], ["Ga", 0.1667, 0.1667, 0.1672], ["Ga", 0.3333, 0.5, 0.1672], ["Ga", 0.5, 0.8333, 0.1672], ["Ga", 0.5, 0.3333, 0.1672], ["Ga", 0.6667, 0.6667, 0.1672], ["Ga", 0.8333, 1.0, 0.1672], ["Ga", 0.6667, 0.1667, 0.1672], ["Ga", 0.8333, 0.5, 0.1672], ["Ga", 0.0, 0.8333, 0.1672], ["Ga", 1.0, 0.3333, 0.1672], ["N", 0.0, 0.5, 0.1809], ["N", 0.1667, 0.8333, 0.1809], ["N", 0.0, 0.0, 0.1809], ["N", 0.1667, 0.3333, 0.1809], ["N", 0.3333, 0.6667, 0.1809], ["N", 0.3333, 0.1667, 0.1809], ["N", 0.5, 0.5, 0.1809], ["N", 0.6667, 0.8333, 0.1809], ["N", 0.5, 0.0, 0.1809], ["N", 0.6667, 0.3333, 0.1809], ["N", 0.8333, 0.6667, 0.1809], ["N", 0.8333, 0.1667, 0.1809], ["Ga", 0.0, 0.5, 0.2229], ["Ga", 0.1667, 0.8333, 0.2229], ["Ga", 0.0, 0.0, 0.2229], ["Ga", 0.1667, 0.3333, 0.2229], ["Ga", 0.3333, 0.6667, 0.2229], ["Ga", 0.3333, 0.1667, 0.2229], ["Ga", 0.5, 0.5, 0.2229], ["Ga", 0.6667, 0.8333, 0.2229], ["Ga", 0.5, 0.0, 0.2229], ["Ga", 0.6667, 0.3333, 0.2229], ["Ga", 0.8333, 0.6667, 0.2229], ["Ga", 0.8333, 0.1667, 0.2229], ["N", 0.1667, 0.6667, 0.2367], ["N", 0.3333, 1.0, 0.2367], ["N", 0.1667, 0.1667, 0.2367], ["N", 0.3333, 0.5, 0.2367], ["N", 0.5, 0.8333, 0.2367], ["N", 0.5, 0.3333, 0.2367], ["N", 0.6667, 0.6667, 0.2367], ["N", 0.8333, 1.0, 0.2367], ["N", 0.6667, 0.1667, 0.2367], ["N", 0.8333, 0.5, 0.2367], ["N", 0.0, 0.8333, 0.2367], ["N", 1.0, 0.3333, 0.2367], ["H", 0.3333, 1.0, 0.2585], ["H", 0.1667, 0.1667, 0.2585], ["H", 0.3333, 0.5, 0.2585], ["H", 0.5, 0.8333, 0.2585], ["H", 0.6667, 0.6667, 0.2585], ["H", 0.6667, 0.1667, 0.2585], ["H", 0.8333, 0.5, 0.2585], ["H", 0.0, 0.8333, 0.2585], ["H", 1.0, 0.3333, 0.2585], ["Ta", 0.6682, 0.4992, 0.6677], ["O", 0.0958, 0.4938, 0.6908], ["O", 0.1357, 0.8265, 0.9622], ["O", 0.6351, 0.2677, 0.9076], ["Ta", 0.4417, 0.7912, 0.7241], ["O", 0.1706, 0.2701, 0.7005], ["O", 0.483, 0.7019, 0.8487], ["O", 0.6366, 0.2972, 0.9627], ["O", 0.8223, 0.2367, 0.8777], ["O", 0.2713, 0.4879, 0.9125], ["O", 0.4197, 0.2731, 0.9167], ["Sn", 0.1322, 0.1384, 0.6636], ["O", 0.3595, 0.4189, 0.7394], ["O", 0.0869, 0.686, 0.9107], ["Ta", 0.9866, 0.4235, 0.8661], ["O", 0.6614, 0.0264, 0.914], ["Sn", 0.8519, 0.8404, 0.6657], ["O", 0.4951, 0.0236, 0.6413], ["Sn", 0.1994, 0.6744, 0.6664], ["O", 0.8342, 0.2184, 0.7869], ["O", 0.3019, 0.1502, 0.6412], ["O", 0.3645, 0.6066, 0.6943], ["O", 0.0076, 0.3452, 0.8324], ["Sn", 0.4965, 0.2484, 0.7763], ["O", 0.0024, 0.0102, 0.7433], ["Sn", 0.8704, 0.1926, 0.92], ["O", 0.8593, 0.2364, 0.6983], ["O", 0.975, 0.8072, 0.691], ["O", 0.1012, 0.7865, 0.748], ["O", 0.4905, 0.9958, 0.9597], ["Ta", 0.6678, 0.863, 0.8357], ["O", 0.4909, 0.9462, 0.7482], ["Sn", 0.1299, 0.724, 0.7844], ["O", 0.6442, 0.9276, 0.7978], ["O", 0.3469, 0.1564, 0.9633], ["Ta", 0.6575, 0.0601, 0.771], ["O", 0.1867, 0.3268, 0.9605], ["O", 0.0884, 0.5286, 0.787], ["O", 0.5431, 0.7176, 0.7424], ["Sn", 0.2176, 0.2228, 0.828], ["O", 0.5107, 0.5239, 0.6444], ["O", 0.6709, 0.4816, 0.8501], ["O", 0.1307, 0.2507, 0.7943], ["Sn", 0.5091, 0.8411, 0.9347], ["O", 0.0066, 0.4044, 0.9099], ["O", 0.0483, 0.3209, 0.746], ["Ta", 0.2384, 0.8677, 0.8961], ["O", 0.5297, 0.694, 0.9115], ["O", 0.2648, 0.6483, 0.7406], ["O", 0.3067, 0.8342, 0.6933], ["Sn", 0.97, 0.343, 0.6626], ["O", 0.1836, 0.5566, 0.8694], ["Sn", 0.6811, 0.6812, 0.9324], ["O", 0.5169, 0.5148, 0.9588], ["O", 0.6916, 0.5319, 0.9093], ["Ta", 0.0127, 0.8685, 0.9417], ["O", 0.1914, 0.8313, 0.6432], ["Ta", 0.8364, 0.653, 0.8366], ["O", 0.8399, 0.702, 0.9604], ["Sn", 0.3517, 0.01, 0.6679], ["O", 0.9547, 0.6863, 0.8056], ["O", 0.5554, 0.9752, 0.8475], ["O", 0.7223, 0.7288, 0.8237], ["O", 0.8142, 0.6543, 0.6429], ["Ta", 0.1629, 0.5804, 0.9286], ["O", 0.3326, 0.6807, 0.9582], ["Sn", 0.9504, 0.1334, 0.7228], ["O", 0.0056, 0.9728, 0.6379], ["O", 0.2298, 0.0722, 0.6918], ["O", 0.4952, 0.162, 0.6947], ["O", 0.5084, 0.1909, 0.8587], ["Sn", 0.6897, 0.2515, 0.7079], ["O", 0.0388, 0.5251, 0.64], ["Sn", 0.5775, 0.5592, 0.7411], ["O", 0.3504, 0.1689, 0.8116], ["O", 0.655, 0.8248, 0.9597], ["O", 0.4467, 0.4488, 0.8838], ["O", 0.0146, 0.0076, 0.9629], ["O", 0.6903, 0.8356, 0.6407], ["O", 0.2562, 0.8952, 0.8576], ["O", 0.1396, 0.9558, 0.9101], ["Sn", 0.4054, 0.0222, 0.8285], ["O", 0.8155, 0.2276, 0.6376], ["Sn", 0.5198, 0.6983, 0.6653], ["O", 0.6541, 0.2367, 0.7495], ["Sn", 0.9581, 0.8205, 0.7325], ["O", 0.7236, 0.8758, 0.8752], ["O", 0.9345, 0.7979, 0.8617], ["Sn", 0.3494, 0.2499, 0.7154], ["O", 0.5343, 0.4241, 0.7027], ["O", 0.9724, 0.1126, 0.9012], ["O", 0.345, 0.1482, 0.7494], ["O", 0.1122, 0.2915, 0.6422], ["Sn", 0.3455, 0.3848, 0.9353], ["Sn", 0.6095, 0.1082, 0.8803], ["O", 0.1153, 0.0847, 0.8568], ["O", 0.3038, 0.8637, 0.8011], ["Ta", 0.9271, 0.9691, 0.8734], ["Ta", 0.0219, 0.3373, 0.7906], ["O", 0.9343, 0.0437, 0.6833], ["O", 0.7814, 0.6584, 0.7435], ["O", 0.7761, 0.4397, 0.6893], ["O", 0.5552, 0.1296, 0.7977], ["O", 0.5731, 0.4484, 0.7758], ["O", 0.679, 0.6792, 0.6857], ["O", 0.5617, 0.8598, 0.6914], ["O", 0.8667, 0.009, 0.8369], ["O", 0.8645, 0.8319, 0.9138], ["O", 0.0558, 0.5237, 0.9611], ["O", 0.7638, 0.0524, 0.7408], ["Ta", 0.3597, 0.5535, 0.871], ["Ta", 0.5799, 0.3889, 0.8846], ["O", 0.6346, 0.3694, 0.6396], ["O", 0.3525, 0.6793, 0.6407], ["O", 0.289, 0.4151, 0.8426], ["O", 0.8473, 0.1989, 0.9604], ["Ta", 0.4921, 0.1671, 0.9405], ["Sn", 0.2175, 0.466, 0.7222], ["O", 0.3347, 0.764, 0.9088], ["O", 0.4156, 0.0221, 0.9076], ["O", 0.9208, 0.5367, 0.8555]]}, "structure_after_r2scan": {"lattice_angstrom": [[9.567, 5.524, 0.0], [-9.567, 5.524, 0.0], [0.0, 0.0, 46.603]], "sites_fractional": [["Ga", 0.0019, 0.5034, 0.6005], ["Ga", 0.1676, 0.8342, 0.6032], ["Ga", 0.9979, 0.9958, 0.5992], ["Ga", 0.1595, 0.3291, 0.6021], ["Ga", 0.3349, 0.6682, 0.6013], ["Ga", 0.3301, 0.1654, 0.602], ["Ga", 0.4988, 0.4991, 0.6041], ["Ga", 0.6698, 0.8357, 0.6014], ["Ga", 0.4963, 0.0011, 0.6032], ["Ga", 0.6612, 0.33, 0.6022], ["Ga", 0.8293, 0.6616, 0.6025], ["Ga", 0.8291, 0.1718, 0.6017], ["N", 0.1695, 0.6699, 0.588], ["N", 0.3294, 0.9996, 0.5881], ["N", 0.1637, 0.1663, 0.588], ["N", 0.3302, 0.4967, 0.5898], ["N", 0.502, 0.8354, 0.5888], ["N", 0.4949, 0.3332, 0.5884], ["N", 0.6648, 0.665, 0.5884], ["N", 0.8336, 0.0047, 0.5884], ["N", 0.6607, 0.1659, 0.5877], ["N", 0.8313, 0.4973, 0.5887], ["N", 0.9974, 0.8264, 0.5883], ["N", 0.9998, 0.3358, 0.5876], ["Ga", 0.1674, 0.6678, 0.5463], ["Ga", 0.333, 0.9999, 0.5466], ["Ga", 0.1672, 0.1673, 0.5462], ["Ga", 0.3333, 0.4992, 0.5471], ["Ga", 0.5006, 0.8344, 0.5467], ["Ga", 0.4991, 0.3335, 0.5467], ["Ga", 0.6662, 0.6659, 0.5466], ["Ga", 0.8329, 0.001, 0.5463], ["Ga", 0.6653, 0.1665, 0.5464], ["Ga", 0.8327, 0.4995, 0.5466], ["Ga", 1.0, 0.8313, 0.5464], ["Ga", 0.0002, 0.3335, 0.5461], ["N", 0.0, 0.5, 0.5326], ["N", 0.1667, 0.8333, 0.5326], ["N", 0.0, 0.0, 0.5326], ["N", 0.1667, 0.3333, 0.5326], ["N", 0.3333, 0.6667, 0.5326], ["N", 0.3333, 0.1667, 0.5326], ["N", 0.5, 0.5, 0.5326], ["N", 0.6667, 0.8333, 0.5326], ["N", 0.5, 0.0, 0.5326], ["N", 0.6667, 0.3333, 0.5326], ["N", 0.8333, 0.6667, 0.5326], ["N", 0.8333, 0.1667, 0.5326], ["Ga", 0.0, 0.5, 0.4906], ["Ga", 0.1667, 0.8333, 0.4906], ["Ga", 0.0, 0.0, 0.4906], ["Ga", 0.1667, 0.3333, 0.4906], ["Ga", 0.3333, 0.6667, 0.4906], ["Ga", 0.3333, 0.1667, 0.4906], ["Ga", 0.5, 0.5, 0.4906], ["Ga", 0.6667, 0.8333, 0.4906], ["Ga", 0.5, 0.0, 0.4906], ["Ga", 0.6667, 0.3333, 0.4906], ["Ga", 0.8333, 0.6667, 0.4906], ["Ga", 0.8333, 0.1667, 0.4906], ["N", 0.1667, 0.6667, 0.4769], ["N", 0.3333, 1.0, 0.4769], ["N", 0.1667, 0.1667, 0.4769], ["N", 0.3333, 0.5, 0.4769], ["N", 0.5, 0.8333, 0.4769], ["N", 0.5, 0.3333, 0.4769], ["N", 0.6667, 0.6667, 0.4769], ["N", 0.8333, 1.0, 0.4769], ["N", 0.6667, 0.1667, 0.4769], ["N", 0.8333, 0.5, 0.4769], ["N", 0.0, 0.8333, 0.4769], ["N", 1.0, 0.3333, 0.4769], ["Ga", 0.1667, 0.6667, 0.4349], ["Ga", 0.3333, 1.0, 0.4349], ["Ga", 0.1667, 0.1667, 0.4349], ["Ga", 0.3333, 0.5, 0.4349], ["Ga", 0.5, 0.8333, 0.4349], ["Ga", 0.5, 0.3333, 0.4349], ["Ga", 0.6667, 0.6667, 0.4349], ["Ga", 0.8333, 1.0, 0.4349], ["Ga", 0.6667, 0.1667, 0.4349], ["Ga", 0.8333, 0.5, 0.4349], ["Ga", 0.0, 0.8333, 0.4349], ["Ga", 1.0, 0.3333, 0.4349], ["N", 0.0, 0.5, 0.4211], ["N", 0.1667, 0.8333, 0.4211], ["N", 0.0, 0.0, 0.4211], ["N", 0.1667, 0.3333, 0.4211], ["N", 0.3333, 0.6667, 0.4211], ["N", 0.3333, 0.1667, 0.4211], ["N", 0.5, 0.5, 0.4211], ["N", 0.6667, 0.8333, 0.4211], ["N", 0.5, 0.0, 0.4211], ["N", 0.6667, 0.3333, 0.4211], ["N", 0.8333, 0.6667, 0.4211], ["N", 0.8333, 0.1667, 0.4211], ["Ga", 0.0, 0.5, 0.3791], ["Ga", 0.1667, 0.8333, 0.3791], ["Ga", 0.0, 0.0, 0.3791], ["Ga", 0.1667, 0.3333, 0.3791], ["Ga", 0.3333, 0.6667, 0.3791], ["Ga", 0.3333, 0.1667, 0.3791], ["Ga", 0.5, 0.5, 0.3791], ["Ga", 0.6667, 0.8333, 0.3791], ["Ga", 0.5, 0.0, 0.3791], ["Ga", 0.6667, 0.3333, 0.3791], ["Ga", 0.8333, 0.6667, 0.3791], ["Ga", 0.8333, 0.1667, 0.3791], ["N", 0.1667, 0.6667, 0.3654], ["N", 0.3333, 1.0, 0.3654], ["N", 0.1667, 0.1667, 0.3654], ["N", 0.3333, 0.5, 0.3654], ["N", 0.5, 0.8333, 0.3654], ["N", 0.5, 0.3333, 0.3654], ["N", 0.6667, 0.6667, 0.3654], ["N", 0.8333, 1.0, 0.3654], ["N", 0.6667, 0.1667, 0.3654], ["N", 0.8333, 0.5, 0.3654], ["N", 0.0, 0.8333, 0.3654], ["N", 1.0, 0.3333, 0.3654], ["H", 0.3333, 1.0, 0.3435], ["H", 0.1667, 0.1667, 0.3435], ["H", 0.3333, 0.5, 0.3435], ["H", 0.5, 0.8333, 0.3435], ["H", 0.6667, 0.6667, 0.3435], ["H", 0.6667, 0.1667, 0.3435], ["H", 0.8333, 0.5, 0.3435], ["H", 0.0, 0.8333, 0.3435], ["H", 1.0, 0.3333, 0.3435], ["Ga", 0.0081, 0.5013, 0.9991], ["Ga", 0.1671, 0.8328, 0.0011], ["Ga", 0.003, 0.0026, 0.002], ["Ga", 0.1689, 0.3325, 0.9998], ["Ga", 0.3338, 0.6664, 0.9986], ["Ga", 0.335, 0.1669, 0.0016], ["Ga", 0.504, 0.5019, 0.9997], ["Ga", 0.6688, 0.8329, 0.9994], ["Ga", 0.502, 0.9996, 0.0001], ["Ga", 0.6674, 0.3305, 0.0013], ["Ga", 0.8364, 0.6685, 0.0002], ["Ga", 0.837, 0.1687, 0.9988], ["N", 0.1707, 0.6683, 0.014], ["N", 0.3354, 0.9998, 0.0139], ["N", 0.1697, 0.1677, 0.0147], ["N", 0.3368, 0.5019, 0.013], ["N", 0.5015, 0.8325, 0.0129], ["N", 0.5023, 0.3358, 0.0144], ["N", 0.6692, 0.667, 0.0136], ["N", 0.8338, 0.0003, 0.0132], ["N", 0.6692, 0.1645, 0.0141], ["N", 0.8379, 0.5002, 0.012], ["N", 0.0005, 0.8336, 0.0149], ["N", 0.0033, 0.3338, 0.0136], ["Ga", 0.1675, 0.6668, 0.0556], ["Ga", 0.3337, 0.9998, 0.0558], ["Ga", 0.1672, 0.1673, 0.0561], ["Ga", 0.3338, 0.5005, 0.0551], ["Ga", 0.4998, 0.8329, 0.0551], ["Ga", 0.5002, 0.3342, 0.0559], ["Ga", 0.6668, 0.6667, 0.0555], ["Ga", 0.8329, 0.0002, 0.0554], ["Ga", 0.6671, 0.1658, 0.0557], ["Ga", 0.8346, 0.5003, 0.0551], ["Ga", 1.0, 0.8333, 0.0562], ["Ga", 0.0004, 0.3333, 0.0553], ["N", 0.0, 0.5, 0.0695], ["N", 0.1667, 0.8333, 0.0695], ["N", 0.0, 0.0, 0.0695], ["N", 0.1667, 0.3333, 0.0695], ["N", 0.3333, 0.6667, 0.0695], ["N", 0.3333, 0.1667, 0.0695], ["N", 0.5, 0.5, 0.0695], ["N", 0.6667, 0.8333, 0.0695], ["N", 0.5, 0.0, 0.0695], ["N", 0.6667, 0.3333, 0.0695], ["N", 0.8333, 0.6667, 0.0695], ["N", 0.8333, 0.1667, 0.0695], ["Ga", 0.0, 0.5, 0.1115], ["Ga", 0.1667, 0.8333, 0.1115], ["Ga", 0.0, 0.0, 0.1115], ["Ga", 0.1667, 0.3333, 0.1115], ["Ga", 0.3333, 0.6667, 0.1115], ["Ga", 0.3333, 0.1667, 0.1115], ["Ga", 0.5, 0.5, 0.1115], ["Ga", 0.6667, 0.8333, 0.1115], ["Ga", 0.5, 0.0, 0.1115], ["Ga", 0.6667, 0.3333, 0.1115], ["Ga", 0.8333, 0.6667, 0.1115], ["Ga", 0.8333, 0.1667, 0.1115], ["N", 0.1667, 0.6667, 0.1252], ["N", 0.3333, 1.0, 0.1252], ["N", 0.1667, 0.1667, 0.1252], ["N", 0.3333, 0.5, 0.1252], ["N", 0.5, 0.8333, 0.1252], ["N", 0.5, 0.3333, 0.1252], ["N", 0.6667, 0.6667, 0.1252], ["N", 0.8333, 1.0, 0.1252], ["N", 0.6667, 0.1667, 0.1252], ["N", 0.8333, 0.5, 0.1252], ["N", 0.0, 0.8333, 0.1252], ["N", 1.0, 0.3333, 0.1252], ["Ga", 0.1667, 0.6667, 0.1672], ["Ga", 0.3333, 1.0, 0.1672], ["Ga", 0.1667, 0.1667, 0.1672], ["Ga", 0.3333, 0.5, 0.1672], ["Ga", 0.5, 0.8333, 0.1672], ["Ga", 0.5, 0.3333, 0.1672], ["Ga", 0.6667, 0.6667, 0.1672], ["Ga", 0.8333, 1.0, 0.1672], ["Ga", 0.6667, 0.1667, 0.1672], ["Ga", 0.8333, 0.5, 0.1672], ["Ga", 0.0, 0.8333, 0.1672], ["Ga", 1.0, 0.3333, 0.1672], ["N", 0.0, 0.5, 0.1809], ["N", 0.1667, 0.8333, 0.1809], ["N", 0.0, 0.0, 0.1809], ["N", 0.1667, 0.3333, 0.1809], ["N", 0.3333, 0.6667, 0.1809], ["N", 0.3333, 0.1667, 0.1809], ["N", 0.5, 0.5, 0.1809], ["N", 0.6667, 0.8333, 0.1809], ["N", 0.5, 0.0, 0.1809], ["N", 0.6667, 0.3333, 0.1809], ["N", 0.8333, 0.6667, 0.1809], ["N", 0.8333, 0.1667, 0.1809], ["Ga", 0.0, 0.5, 0.2229], ["Ga", 0.1667, 0.8333, 0.2229], ["Ga", 0.0, 0.0, 0.2229], ["Ga", 0.1667, 0.3333, 0.2229], ["Ga", 0.3333, 0.6667, 0.2229], ["Ga", 0.3333, 0.1667, 0.2229], ["Ga", 0.5, 0.5, 0.2229], ["Ga", 0.6667, 0.8333, 0.2229], ["Ga", 0.5, 0.0, 0.2229], ["Ga", 0.6667, 0.3333, 0.2229], ["Ga", 0.8333, 0.6667, 0.2229], ["Ga", 0.8333, 0.1667, 0.2229], ["N", 0.1667, 0.6667, 0.2367], ["N", 0.3333, 1.0, 0.2367], ["N", 0.1667, 0.1667, 0.2367], ["N", 0.3333, 0.5, 0.2367], ["N", 0.5, 0.8333, 0.2367], ["N", 0.5, 0.3333, 0.2367], ["N", 0.6667, 0.6667, 0.2367], ["N", 0.8333, 1.0, 0.2367], ["N", 0.6667, 0.1667, 0.2367], ["N", 0.8333, 0.5, 0.2367], ["N", 0.0, 0.8333, 0.2367], ["N", 1.0, 0.3333, 0.2367], ["H", 0.3333, 1.0, 0.2585], ["H", 0.1667, 0.1667, 0.2585], ["H", 0.3333, 0.5, 0.2585], ["H", 0.5, 0.8333, 0.2585], ["H", 0.6667, 0.6667, 0.2585], ["H", 0.6667, 0.1667, 0.2585], ["H", 0.8333, 0.5, 0.2585], ["H", 0.0, 0.8333, 0.2585], ["H", 1.0, 0.3333, 0.2585], ["Ta", 0.6679, 0.4957, 0.6677], ["O", 0.1, 0.4925, 0.6906], ["O", 0.1345, 0.8242, 0.9624], ["O", 0.6346, 0.2537, 0.9086], ["Ta", 0.4431, 0.7866, 0.7246], ["O", 0.1722, 0.2675, 0.7005], ["O", 0.4892, 0.6976, 0.8492], ["O", 0.6314, 0.2898, 0.9632], ["O", 0.8234, 0.2274, 0.8789], ["O", 0.285, 0.4731, 0.9133], ["O", 0.4233, 0.2683, 0.9143], ["Sn", 0.1325, 0.1349, 0.6638], ["O", 0.3586, 0.4147, 0.7402], ["O", 0.0941, 0.6716, 0.9113], ["Ta", 0.9931, 0.4149, 0.867], ["O", 0.6612, 0.0146, 0.9146], ["Sn", 0.8506, 0.8373, 0.666], ["O", 0.493, 0.0177, 0.6414], ["Sn", 0.194, 0.673, 0.666], ["O", 0.8374, 0.2119, 0.787], ["O", 0.3021, 0.1487, 0.6415], ["O", 0.3703, 0.602, 0.696], ["O", 0.0086, 0.3346, 0.8332], ["Sn", 0.499, 0.2423, 0.7766], ["O", 0.0054, 0.007, 0.7431], ["Sn", 0.8727, 0.1798, 0.9203], ["O", 0.8634, 0.2365, 0.6986], ["O", 0.9737, 0.8021, 0.6911], ["O", 0.1002, 0.7798, 0.7479], ["O", 0.4869, 0.9933, 0.9597], ["Ta", 0.6744, 0.8542, 0.8355], ["O", 0.4927, 0.9414, 0.7488], ["Sn", 0.1376, 0.715, 0.7832], ["O", 0.6504, 0.9226, 0.7979], ["O", 0.3471, 0.1753, 0.9616], ["Ta", 0.6606, 0.0544, 0.7713], ["O", 0.18, 0.3275, 0.9609], ["O", 0.0987, 0.5214, 0.788], ["O", 0.5423, 0.7133, 0.744], ["Sn", 0.2235, 0.2209, 0.8289], ["O", 0.5099, 0.5212, 0.6444], ["O", 0.6857, 0.4679, 0.8488], ["O", 0.1336, 0.2418, 0.7948], ["Sn", 0.5113, 0.8307, 0.9343], ["O", 0.0138, 0.3889, 0.9107], ["O", 0.051, 0.3159, 0.7464], ["Ta", 0.2393, 0.8544, 0.8958], ["O", 0.5358, 0.6863, 0.91], ["O", 0.263, 0.6456, 0.7411], ["O", 0.3058, 0.8294, 0.6932], ["Sn", 0.9719, 0.3403, 0.6626], ["O", 0.1887, 0.5461, 0.8716], ["Sn", 0.6797, 0.6666, 0.9319], ["O", 0.515, 0.5043, 0.9589], ["O", 0.695, 0.5203, 0.9089], ["Ta", 0.0108, 0.8628, 0.9416], ["O", 0.1897, 0.8306, 0.6432], ["Ta", 0.8455, 0.644, 0.8364], ["O", 0.8395, 0.6952, 0.9604], ["Sn", 0.3524, 0.0073, 0.6682], ["O", 0.9628, 0.6765, 0.8054], ["O", 0.5587, 0.9677, 0.8472], ["O", 0.7258, 0.7165, 0.8247], ["O", 0.8137, 0.6522, 0.643], ["Ta", 0.1701, 0.5654, 0.9288], ["O", 0.3374, 0.675, 0.9583], ["Sn", 0.9518, 0.1301, 0.7231], ["O", 0.0045, 0.9701, 0.6382], ["O", 0.2311, 0.0697, 0.6921], ["O", 0.4978, 0.1572, 0.6947], ["O", 0.5141, 0.1821, 0.859], ["Sn", 0.6915, 0.2473, 0.7081], ["O", 0.0342, 0.522, 0.6402], ["Sn", 0.5769, 0.5547, 0.7412], ["O", 0.3553, 0.1649, 0.8124], ["O", 0.6529, 0.8137, 0.9596], ["O", 0.4629, 0.4443, 0.8781], ["O", 0.0134, 0.0034, 0.9624], ["O", 0.6887, 0.8327, 0.641], ["O", 0.2599, 0.8855, 0.8574], ["O", 0.1362, 0.9399, 0.9092], ["Sn", 0.4093, 0.0145, 0.8286], ["O", 0.8165, 0.2204, 0.6384], ["Sn", 0.5179, 0.6939, 0.6656], ["O", 0.6567, 0.2327, 0.7496], ["Sn", 0.9588, 0.8165, 0.7327], ["O", 0.7307, 0.8815, 0.875], ["O", 0.9408, 0.7898, 0.8618], ["Sn", 0.3475, 0.2468, 0.7161], ["O", 0.5317, 0.4201, 0.7026], ["O", 0.9764, 0.1008, 0.9021], ["O", 0.3473, 0.1449, 0.7496], ["O", 0.1132, 0.289, 0.6426], ["Sn", 0.3393, 0.3562, 0.9383], ["Sn", 0.6114, 0.0956, 0.8806], ["O", 0.1232, 0.0825, 0.8579], ["O", 0.3071, 0.8592, 0.8006], ["Ta", 0.9332, 0.9601, 0.8732], ["Ta", 0.0255, 0.3291, 0.7914], ["O", 0.9352, 0.0402, 0.6838], ["O", 0.7806, 0.6577, 0.7439], ["O", 0.7751, 0.436, 0.6898], ["O", 0.5582, 0.1236, 0.7979], ["O", 0.5759, 0.442, 0.7752], ["O", 0.678, 0.6753, 0.6858], ["O", 0.5624, 0.8553, 0.6921], ["O", 0.8764, 0.9948, 0.8358], ["O", 0.862, 0.8205, 0.9135], ["O", 0.0603, 0.518, 0.9611], ["O", 0.7643, 0.0467, 0.7404], ["Ta", 0.3697, 0.549, 0.8722], ["Ta", 0.5868, 0.3799, 0.8831], ["O", 0.6364, 0.3671, 0.6397], ["O", 0.3483, 0.674, 0.6415], ["O", 0.2869, 0.4118, 0.8427], ["O", 0.8418, 0.1835, 0.9603], ["Ta", 0.4939, 0.1624, 0.9398], ["Sn", 0.2177, 0.463, 0.7227], ["O", 0.3407, 0.7529, 0.9082], ["O", 0.4137, 0.0105, 0.9076], ["O", 0.9344, 0.5338, 0.8566]]}, "definitions": "The barrier for holes is the channel's valence edge less the insulator's, and that for electrons is the insulator's conduction edge less the channel's. By our own rule, the glass's valence edge passes over one filled level for every 20 anions, which in oxides usually puts it 0.2 to 0.7 eV under the highest, and with nitrogen can put it further. Its conduction edge passes over up to as many empty levels that are spread over fewer than ten atoms.", "run_times": ["r²SCAN and HSE06 on the channel's crystal (4 atoms): 11 s on 16 vCPUs (Intel Xeon).", "melt, quench and vibrations of the glass with PET-MAD, 6 runs (112 atoms): 1,865 to 2,452 s each on 4 vCPUs (AMD EPYC).", "r²SCAN relaxation of the glass in the DFT code, 6 runs (112 atoms): 153 to 952 s each on 16 vCPUs (AMD EPYC, Intel Xeon).", "levels of the glass in the DFT code, once with HSE06 and twice with dielectric-dependent PBE0, 6 runs (112 atoms): 381 to 1,181 s each on 16 vCPUs (AMD EPYC, Intel Xeon).", "melt and quench of the insulator on the channel with PET-MAD, 10 runs (289 atoms): 786 to 1,802 s each on 16 vCPUs (AMD EPYC, Intel Xeon).", "r²SCAN relaxation of the stack in the DFT code, 10 runs (379 atoms): 416 to 886 s each on 16 vCPUs (AMD EPYC, Intel Xeon)."]}